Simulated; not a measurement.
{"formula": "Sc2HfPt9", "space_group": "P4/mmm", "property": "plasma frequency and Fermi velocity", "method": {"name": "r²SCAN", "program": "The DFT code and BoltzTraP2 26.3.1", "known_error": "In our tests on 28 metals, its plasma frequencies missed the measured ones by 13% in the median and were mostly too high, most of all in the magnets Fe and FeSn, at 1.7 and 2.6 times the measured."}, "notes": ["BoltzTraP2 interpolated the bands from 4608 irreducible k-points. The sums over the Fermi surface are at 300 K, without spin–orbit coupling. The plasma frequency is Drude's, unscreened. All electrons are taken to have one mean free path λ, which isn't calculated. Correlations that make electrons heavier are left out."], "values": {"plasma_frequency_eV": 4.09, "rms_fermi_velocity_1e5_m_per_s": 4.35, "resistivity_times_mean_free_path_1e-16_ohm_m2": 15.0, "lowest_plasma_frequency_eV": 4.06, "highest_plasma_frequency_eV": 4.11, "resistivity_times_mean_free_path_along_best_axis_1e-16_ohm_m2": 14.6, "resistivity_times_mean_free_path_along_worst_axis_1e-16_ohm_m2": 15.8}, "structure": {"cell": {"a": 3.988, "c": 11.955}, "sites": [["Sc", "2g", 0, 0, 0.3359], ["Hf", "1a", 0, 0, 0], ["Pt", "1c", 0.5, 0.5, 0], ["Pt", "2e", 0, 0.5, 0.5], ["Pt", "2h", 0.5, 0.5, 0.3331], ["Pt", "4i", 0, 0.5, 0.1664]], "relaxed_in": "r²SCAN", "starting_structure": "a calculated one from the Alexandria database"}, "ground_state": {"method": "r²SCAN", "program": "dft", "energy_above_hull_meV_per_atom": 0, "magnetic_order": "none"}, "notes_on_the_results": {"notes": ["The plasma frequency is 4.11 eV in the ab plane and 4.06 along c, with a root mean square of 4.09. On their own k-mesh, these sums have 0.54 states per eV and atom at the Fermi level.", "The resistivity times λ is 14.6 × 10⁻¹⁶ Ω m² in the ab plane and 15.8 along c, with a harmonic mean of 15.0."]}, "run_times": {"this_property": ["r²SCAN single point with band energies (12 atoms, 256 k-points, bands at 50 k-points): 28 s on 4 vCPUs (AMD EPYC).", "r²SCAN single point with band energies, 16 runs (12 atoms, 256 k-points): from 11 s (bands at 126 k-points) to 33 s (bands at 768 k-points) on 16 vCPUs (AMD EPYC), summing to 7.1 min.", "BoltzTraP2, band interpolation and Boltzmann transport, 5 runs (12 atoms): from 5 s (8 bands, 50 irreducible k-points) to 37 s (10 bands, 1,734 irreducible k-points) on 4 vCPUs (AMD EPYC), summing to 74 s.", "BoltzTraP2, band interpolation and Boltzmann transport (12 atoms, 10 bands, 4,608 irreducible k-points): 2.9 min on 32 vCPUs (AMD EPYC).", "Together these used 3.6 vCPU-hours."]}}